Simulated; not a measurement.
{"title": "On β-ZrF₄(-111), BCl₃ hands one Cl to one Zr atom, and leaves with one of the surface's halogen atoms", "sort": "barrier of a ligand exchange", "process": "A model of a step in thermal atomic layer etching. Materials and reagents are varied systematically, so this pair needn't be a known or workable etch.", "equation": "F* + BCl₃ → Cl* + BFCl₂", "notation": "A star marks what is bound to the surface. Each gas is the one written molecule, though some would condense or form dimers, as those of Al and Ga do strongly.", "surface": "β-ZrF₄(-111). The reacting atom is one of the top Zr atoms, chosen for its low coordination. It starts with 6 F as neighbours, of which 1 F is terminal. Only paths that hand the ligand to that atom were searched.", "series": [{"series": "On fluorides and fluorinated surfaces, BCl₃ hands one Cl to a metal atom, and leaves with one of the surface's halogen atoms", "what_changes": "the surface", "here": "β-ZrF₄(-111)"}, {"series": "On surfaces of ZrF₄, BCl₃ hands one Cl to a metal atom, and leaves with one of the surface's halogen atoms", "what_changes": "the face or the site", "here": "β-ZrF₄(-111)"}, {"series": "On β-ZrF₄(-111), a reagent hands one Cl to one Zr atom, and leaves with one of the surface's halogen atoms", "what_changes": "the reagent", "here": "BCl₃"}, {"series": "On β-ZrF₄(-111), MCl₃ hands one Cl to one Zr atom, and leaves with one of the surface's halogen atoms", "what_changes": "the central atom M", "here": "B"}, {"series": "On β-ZrF₄(-111), BL₃ hands one L to one Zr atom, and leaves with one of the surface's halogen atoms", "what_changes": "the ligand L", "here": "Cl"}], "method": {"slab": "The slab was cut from the crystal, at r²SCAN+rVV10's lattice, as a stoichiometric and nonpolar one whose ending the learned potential PET-MAD chose. Both its sides were relaxed in r²SCAN+rVV10 before its lowest atoms were held. For this record DFT relaxed all but the 40 held atoms of the slab's 135 (Zr₂₇F₁₀₈), in a periodic cell of 12.59 by 15.35 Å at 112° (1.80 nm²) that is 27.5 Å high.", "dft": "Plane-wave PAW DFT, with a cutoff of 570 eV (around which the plane waves fade out), the Γ point alone, Gaussian smearing of 0.02 eV and a dipole correction. Each gas is one molecule in a box, at the same cutoff. Structures were converged on r²SCAN+rVV10's own forces, to 0.03 eV/Å unless a doubt says otherwise, by our optimiser, in which a learned potential only chooses the next point. Each energy is then a single point with a search for lower electronic states, magnetic ones included. The values in HSE06-D3(BJ), rev-vdW-DF2, RPBE and ωB97M-V are such single points on r²SCAN+rVV10's structures, and not those methods' own minima or saddles. RPBE has no dispersion term, so can put a state that dispersion binds, as it does a large adsorbed molecule, far too high.", "search": "Paths were searched with the potential PET-MAD (PET-MAD-S 1.6, learned from r²SCAN without spin), with D3(BJ) added. From 45 choices of reacting atoms it relaxed 220 poses with the bonds half made, tried to climb from 32 of them to saddles, and drove the bonds from 20 other starts, and found 42 paths, repeats included. The choices were of these sorts: B goes to a terminal F of the same Zr atom; B goes to a terminal F that isn't bonded to that Zr atom; B goes to a bridging F of the same Zr atom. 5 of the lowest paths were then tried in DFT. The record gives one that runs downhill from the gas if there is one, and otherwise the lowest, preferring those without side reactions. Each saddle has a negative curvature in DFT, and was followed down on both sides. A lower path, or another reaction altogether, may exist. Any barrier between the gas and the path's start wasn't searched for in DFT. Where a path's products lie above its saddle, it was ranked mostly by their energy in the potential. The potential also searched for deeper bound states, from about 30 starts in which the ligand had already passed. In r²SCAN+rVV10, none had a rise to the products over 0.1 eV above the path's largest.", "zero_point_terms": "They are harmonic, from the vibrations of 11 atoms at and around the reacting bonds, with all the others held.", "warnings": "The optimiser's points go through the program's interface for dynamics, which can warn of a trajectory's energy whenever the search jumps to an unrelated structure. A real change of electronic state at a given structure shows against its single point, and is then listed as a doubt."}, "known_errors": ["This sort missed our check against the temperatures at which chlorosilanes begin to exchange Cl for F on fluoride powders, which tests only an order. Over 14 cases, the path's highest point over the free reagent in r²SCAN+rVV10 put 16 of 22 like pairs (73%) in the measured order, where the mark was 75% and chance gives 50%. No other reagent or sort of surface was tested. Si(CH₃)₄, which doesn't react, lay above SiCl₄ on 5 of the 5 fluorides that have both values, where the mark was 5 of 6. No single step's measured barrier was found.", "A search with twice the effort and another seed led DFT to a highest saddle or a product over 0.1 eV lower in 8 of 28 repeated cases (by up to 1.19 eV), and to another sort of outcome in 3. On bare oxides alone, it found a lower one in 4 of 7. A finer k-mesh changed 14 cases' energies by 0.003 eV on average (0.4% of their mean size), and by at most 0.01.", "Molecules and crystals passed our check of the changes between like cases, against measured or tabulated enthalpies, which include the vibrations that these energies lack. r²SCAN+rVV10's mean errors, with their shares of the enthalpies' mean size, were 0.17 eV (5%) for 19 sublimations of halides, 0.10 eV (9%) for 13 gaseous dimers and adducts, 0.31 eV (33%) for 9 gas reactions that each exchange two to four F for Cl (half of it from InF₃ alone) and 0.33 eV (35%) for 4 reactions that form gaseous acetylacetonates. In the first two groups its values mostly lie above the enthalpies. On r²SCAN+rVV10's structures the four shares were 4, 8, 50 and 52% in HSE06-D3(BJ); 11, 10, 39 and 46% in rev-vdW-DF2; 43, 42, 41 and 53% in RPBE; 4, 5, 35 and 24% in ωB97M-V.", "Energies are electronic ones, extrapolated to no smearing, with no zero-point, thermal or entropy terms and no spin–orbit coupling. They hold for this slab and coverage, and the slab's size wasn't varied for this case."], "reacting_bonds": {"site_and_mechanism": "B goes to a terminal F of the same Zr atom", "bonds_to_form": ["Cl139–Zr17", "B136–F112"], "bonds_to_break": ["B136–Cl139"], "bonds_free_to_break_or_stay": ["F112–Zr17"]}, "outcome": "Two saddles were found on the path.", "values": [{"quantity": "barrier", "definition": "The energy of saddle 1 less that of the adsorbed complex. It's the path's largest rise from a minimum to a later saddle. The path itself starts 0.14 eV above the latter, and no barrier between those two was calculated.", "eV": {"HSE06-D3(BJ)": 0.52, "rev-vdW-DF2": 0.47, "RPBE": 0.36, "ωB97M-V": 0.46}, "zero_point_term_to_add_eV": {"r²SCAN+rVV10": -0.01}}, {"quantity": "saddle's energy from the gas", "definition": "The energy of saddle 1 less that of the reactants apart. It's negative where the saddle lies below the gas's level.", "eV": {"r²SCAN+rVV10": -0.09, "HSE06-D3(BJ)": -0.02, "rev-vdW-DF2": 0.08, "RPBE": 0.75, "ωB97M-V": -0.08}, "agreement": "The slab's 4 methods with dispersion disagree on the sign, and span 0.17 eV. RPBE, without dispersion, has the opposite sign to r²SCAN+rVV10.", "zero_point_term_to_add_eV": {"r²SCAN+rVV10": 0.01}}, {"quantity": "reverse barrier", "definition": "The energy of saddle 1 less that of the path's end. It's the largest such rise on the way back from the path's end.", "eV": {"r²SCAN+rVV10": 0.68, "HSE06-D3(BJ)": 0.77, "rev-vdW-DF2": 0.67, "RPBE": 0.7, "ωB97M-V": 0.68}, "agreement": "The slab's 4 methods with dispersion span 0.10 eV, or 15% of r²SCAN+rVV10's value.", "zero_point_term_to_add_eV": {"r²SCAN+rVV10": -0.02}}, {"quantity": "largest rise", "definition": "Each method's own largest rise from one state to a later one, between the reactants and the products, among the states that it calculated. In r²SCAN+rVV10 it's from the adsorbed complex to saddle 1.", "eV": {"HSE06-D3(BJ)": 0.52, "rev-vdW-DF2": 0.47, "RPBE": 0.75, "ωB97M-V": 0.46}, "zero_point_term_to_add_eV": {"r²SCAN+rVV10": -0.01}}, {"quantity": "adsorption energy", "definition": "The energy of the adsorbed complex less that of the reactants apart. It's negative where the gas binds, before it reacts. Only places near the reacting sites were searched.", "eV": {"r²SCAN+rVV10": -0.53, "HSE06-D3(BJ)": -0.53, "rev-vdW-DF2": -0.39, "RPBE": 0.39, "ωB97M-V": -0.54}, "agreement": "The slab's 4 methods with dispersion agree on the sign, and span 0.15 eV, or 28% of r²SCAN+rVV10's value. RPBE, without dispersion, has the opposite sign to r²SCAN+rVV10.", "zero_point_term_to_add_eV": {"r²SCAN+rVV10": 0.02}}, {"quantity": "reaction energy", "definition": "The energy of the products apart less that of the reactants apart. It's negative where the step releases energy. The surface after was relaxed from this path's end, and may not be in its lowest form.", "eV": {"r²SCAN+rVV10": -0.33, "HSE06-D3(BJ)": -0.35, "rev-vdW-DF2": -0.26, "RPBE": -0.19, "ωB97M-V": -0.32}, "agreement": "The slab's 4 methods with dispersion agree on the sign, and span 0.09 eV, or 27% of r²SCAN+rVV10's value. RPBE, without dispersion, has the same sign as r²SCAN+rVV10.", "zero_point_term_to_add_eV": {"r²SCAN+rVV10": 0.02}}, {"quantity": "reaction energy before anything leaves", "definition": "The energy of the path's end less that of the reactants apart.", "eV": {"r²SCAN+rVV10": -0.77, "HSE06-D3(BJ)": -0.79, "rev-vdW-DF2": -0.59, "RPBE": 0.05, "ωB97M-V": -0.76}, "agreement": "The slab's 4 methods with dispersion agree on the sign, and span 0.20 eV, or 26% of r²SCAN+rVV10's value. RPBE, without dispersion, has the opposite sign to r²SCAN+rVV10.", "zero_point_term_to_add_eV": {"r²SCAN+rVV10": 0.03}}, {"quantity": "desorption energy of what leaves", "definition": "The energy of the products apart less that of the path's end. It includes the surface's relaxation afterwards, and no barrier to it was searched for.", "eV": {"rev-vdW-DF2": 0.33, "RPBE": -0.24}, "zero_point_term_to_add_eV": {"r²SCAN+rVV10": -0.01}}], "rate_constants": {"about": "log₁₀ of rates in s⁻¹ over one saddle at one site, by harmonic transition-state theory. Each takes its method's energies, and r²SCAN+rVV10's quantum vibrations of the atoms that the zero-point terms cover, with those under 50 cm⁻¹ raised to that. The spread is that of the methods with dispersion. It isn't the whole error, since tunnelling, other paths, anharmonic motion and the other atoms' entropy are left out. None is given where a barrier is too low for the theory, or from a molecule that the method binds by under 3kT. They haven't been checked against measurements, and aren't rates of growth or etching.", "tables": [{"of": "From the gas over saddle 1. It's for a free site and an ideal gas at 1 Torr, and holds while adsorbed molecules mostly desorb again. None is given where they would mostly fill the site.", "rates": [{"celsius": 150, "log10_per_second": {"r²SCAN+rVV10": 1.4, "HSE06-D3(BJ)": 0.6, "rev-vdW-DF2": -0.6, "RPBE": -8.6, "ωB97M-V": 1.3}, "spread_in_decades": 2.0}, {"celsius": 250, "log10_per_second": {"r²SCAN+rVV10": 1.4, "HSE06-D3(BJ)": 0.7, "rev-vdW-DF2": -0.2, "RPBE": -6.7, "ωB97M-V": 1.3}, "spread_in_decades": 1.6}, {"celsius": 350, "log10_per_second": {"r²SCAN+rVV10": 1.4, "HSE06-D3(BJ)": 0.8, "rev-vdW-DF2": 0.0, "RPBE": -5.4, "ωB97M-V": 1.3}, "spread_in_decades": 1.4}]}, {"of": "From the adsorbed complex over saddle 1. The molecule can desorb instead, so this doesn't rank gases by how readily they react.", "rates": [{"celsius": 150, "log10_per_second": {"r²SCAN+rVV10": 6.6, "HSE06-D3(BJ)": 5.7, "rev-vdW-DF2": 6.3, "RPBE": null, "ωB97M-V": 6.3}, "spread_in_decades": 0.9}, {"celsius": 250, "log10_per_second": {"r²SCAN+rVV10": 7.6, "HSE06-D3(BJ)": 6.8, "rev-vdW-DF2": 7.3, "RPBE": null, "ωB97M-V": 7.4}, "spread_in_decades": 0.8}, {"celsius": 350, "log10_per_second": {"r²SCAN+rVV10": 8.2, "HSE06-D3(BJ)": 7.6, "rev-vdW-DF2": 8.0, "RPBE": null, "ωB97M-V": 8.1}, "spread_in_decades": 0.6}]}, {"of": "Backwards from the path's end over saddle 1. The molecule can desorb instead, so this doesn't rank gases by how readily they react.", "rates": [{"celsius": 150, "log10_per_second": {"r²SCAN+rVV10": 3.7, "HSE06-D3(BJ)": 2.7, "rev-vdW-DF2": 3.8, "RPBE": null, "ωB97M-V": 3.7}, "spread_in_decades": 1.1}, {"celsius": 250, "log10_per_second": {"r²SCAN+rVV10": 5.2, "HSE06-D3(BJ)": 4.4, "rev-vdW-DF2": 5.3, "RPBE": null, "ωB97M-V": 5.2}, "spread_in_decades": 0.9}, {"celsius": 350, "log10_per_second": {"r²SCAN+rVV10": 6.2, "HSE06-D3(BJ)": 5.5, "rev-vdW-DF2": 6.3, "RPBE": null, "ωB97M-V": 6.2}, "spread_in_decades": 0.8}]}]}, "notes": ["Where two minima follow each other on the path, the saddle between them wasn't located. They can differ in conformation or in bonding."], "states": {"about": "All of these are r²SCAN+rVV10's, unless a key names another method. An atom's number is its place in the cell, and a bonded neighbour is any atom within about 1.3 times the sum of the covalent radii, which at a saddle can be a mere contact. Energies count from the surface before the step, with any arriving gas far away. An imaginary wavenumber is from DFT's curvature along a direction that the optimiser's model gave, so its size is a lower limit. Stiff vibrations are the harmonic ones above 1300 cm⁻¹, of the atoms around the reacting bonds alone. A slab's gap and edges are those of the whole thin slab at its k-points, surface states and underside included, so they aren't the material's own. Where a molecule has no bound empty level, its LUMO is a state of its box. The dipole is the whole cell's, and is positive where its positive end is on top.", "in_order": [{"state": "the surface before the step", "is": "a minimum", "lengths_Å": {"F112–Zr17": 1.88}, "bonded_neighbours_Å": {"Zr17": "F112 1.88, F49 1.99, F70 2.06, F61 2.09, F73 2.10, F77 2.11", "F112": "Zr17 1.88"}, "bader_charges_e": {"Zr17": 2.89, "F112": -0.66}, "gap_eV": {"r²SCAN+rVV10": 5.53, "HSE06-D3(BJ)": 7.03}, "band_edges_from_the_vacuum_eV": {"r²SCAN+rVV10": {"highest_filled": -10.1, "lowest_empty": -4.57}, "HSE06-D3(BJ)": {"highest_filled": -11.23, "lowest_empty": -4.21}}, "dipole_e_Å": 0.5}, {"state": "the arriving gas", "is": "a molecule of BCl₃", "lengths_Å": {"B136–Cl139": 1.74}, "bonded_neighbours_Å": {"B136": "Cl137 1.74, Cl138 1.74, Cl139 1.74", "Cl139": "B136 1.74"}, "bader_charges_e": {"B136": 2.12, "Cl139": -0.71}, "homo_lumo_gap_eV": {"r²SCAN+rVV10": 5.6, "HSE06-D3(BJ)": 6.52}}, {"state": "the adsorbed complex", "is": "a minimum off the path, the lowest that was found with the gas whole, which may lie at another site", "energy_eV": -0.53, "lengths_Å": {"B136–Cl139": 1.73, "Cl137–Zr4": 3.79, "B136–F63": 2.89}, "bonded_neighbours_Å": {"Zr4": "F31 2.05, F37 2.06, F36 2.06, F42 2.06, F30 2.10, F111 2.12, F59 2.18", "F63": "Zr14 1.92", "B136": "Cl139 1.73, Cl138 1.74, Cl137 1.75", "Cl137": "B136 1.75", "Cl139": "B136 1.73"}, "bader_charges_e": {"Zr4": 2.94, "F63": -0.7, "B136": 2.13, "Cl137": -0.7, "Cl139": -0.69, "sum over the atoms from the gas": 0.03}, "gap_eV": {"r²SCAN+rVV10": 3.92, "HSE06-D3(BJ)": 4.97}, "dipole_e_Å": 0.59}, {"state": "the path's start", "is": "a minimum", "energy_eV": -0.39, "lengths_Å": {"Cl139–Zr17": 4.22, "B136–F112": 3.32, "B136–Cl139": 1.73, "F112–Zr17": 1.89}}, {"state": "saddle 1", "is": "a saddle", "energy_eV": -0.09, "lengths_Å": {"Cl139–Zr17": 2.88, "B136–F112": 1.98, "B136–Cl139": 1.82, "F112–Zr17": 1.98}, "angles_deg": {"B136–Cl139–Zr17": 82, "F112–Zr17–Cl139": 65, "Cl139–B136–F112": 92, "Zr17–F112–B136": 107}, "imaginary_wavenumber_per_cm": 210, "bonded_neighbours_Å": {"Zr17": "F112 1.98, F49 1.99, F70 2.06, F77 2.07, F73 2.11, F61 2.11, Cl139 2.88", "F112": "Zr17 1.98", "B136": "Cl137 1.73, Cl138 1.76, Cl139 1.82", "Cl139": "B136 1.82, Zr17 2.88"}, "bader_charges_e": {"Zr17": 2.88, "F112": -0.71, "B136": 2.13, "Cl139": -0.68}, "gap_eV": {"r²SCAN+rVV10": 3.99, "HSE06-D3(BJ)": 5.05}, "dipole_e_Å": 0.64}, {"state": "intermediate 1", "is": "a minimum", "energy_eV": -0.31, "lengths_Å": {"Cl139–Zr17": 2.61, "B136–F112": 1.48, "B136–Cl139": 1.98, "F112–Zr17": 2.18}}, {"state": "intermediate 2", "is": "a minimum", "energy_eV": -0.34, "lengths_Å": {"Cl139–Zr17": 2.58, "B136–F112": 1.48, "B136–Cl139": 2.01, "F112–Zr17": 2.18}}, {"state": "saddle 2", "is": "a saddle", "energy_eV": -0.26, "lengths_Å": {"Cl139–Zr17": 2.45, "B136–F112": 1.39, "B136–Cl139": 2.44, "F112–Zr17": 2.35}, "angles_deg": {"B136–Cl139–Zr17": 84, "F112–Zr17–Cl139": 69, "Cl139–B136–F112": 86, "Zr17–F112–B136": 120}, "imaginary_wavenumber_per_cm": 105, "bonded_neighbours_Å": {"Zr17": "F49 2.00, F70 2.08, F77 2.08, F73 2.09, F61 2.10, F112 2.35, Cl139 2.45", "F112": "B136 1.39, Zr17 2.35", "B136": "F112 1.39, Cl138 1.74, Cl137 1.74", "Cl139": "Zr17 2.45"}, "bader_charges_e": {"Zr17": 2.84, "F112": -0.86, "B136": 2.22, "Cl139": -0.58}, "gap_eV": {"r²SCAN+rVV10": 4.03, "HSE06-D3(BJ)": 5.09}, "dipole_e_Å": 0.61}, {"state": "the path's end", "is": "a minimum", "energy_eV": -0.77, "lengths_Å": {"Cl139–Zr17": 2.33, "B136–F112": 1.32, "B136–Cl139": 4.51, "F112–Zr17": 5.09}, "bonded_neighbours_Å": {"Zr17": "F49 1.99, F70 2.06, F61 2.08, F73 2.09, F77 2.10, Cl139 2.33", "F112": "B136 1.32", "B136": "F112 1.32, Cl138 1.73, Cl137 1.74", "Cl139": "Zr17 2.33"}, "bader_charges_e": {"Zr17": 2.8, "F112": -0.85, "B136": 2.27, "Cl139": -0.58}, "gap_eV": {"r²SCAN+rVV10": 4.32, "HSE06-D3(BJ)": 5.4}, "dipole_e_Å": 0.64}, {"state": "the surface after the step", "is": "a minimum", "lengths_Å": {"Cl139–Zr17": 2.33}, "bonded_neighbours_Å": {"Zr17": "F49 1.99, F70 2.06, F61 2.09, F73 2.09, F77 2.11, Cl139 2.33", "Cl139": "Zr17 2.33"}, "bader_charges_e": {"Zr17": 2.8, "Cl139": -0.58}, "gap_eV": {"r²SCAN+rVV10": 4.59, "HSE06-D3(BJ)": 5.63}, "band_edges_from_the_vacuum_eV": {"r²SCAN+rVV10": {"highest_filled": -9.15, "lowest_empty": -4.56}, "HSE06-D3(BJ)": {"highest_filled": -9.82, "lowest_empty": -4.19}}, "dipole_e_Å": 0.51}, {"state": "the leaving gas", "is": "a molecule of BCl₂F", "lengths_Å": {"B136–F112": 1.31}, "stiff_vibrations_per_cm": [1323], "bonded_neighbours_Å": {"F112": "B136 1.31", "B136": "F112 1.31, Cl137 1.74, Cl138 1.74"}, "bader_charges_e": {"F112": -0.84, "B136": 2.27}, "homo_lumo_gap_eV": {"r²SCAN+rVV10": 6.59, "HSE06-D3(BJ)": 7.53}}]}, "structures": {"about": "Positions in Å of the reacting groups and the atoms that hold them, with the vacuum along +z. The minima and saddles are r²SCAN+rVV10's. The slab is periodic in its plane, so two bonded atoms may be printed a cell apart.", "the path's start": "Zr17 1.14 2.72 14.74; F49 -0.47 1.57 14.70; F61 -0.09 4.37 14.47; F70 2.51 1.18 14.47; F73 2.74 4.04 14.41; F77 0.91 2.79 12.65; F112 1.35 2.82 16.62; B136 3.11 0.28 17.83; Cl137 3.15 0.98 19.41; Cl138 4.51 0.50 16.78; Cl139 1.75 -0.62 17.26", "saddle 1": "Zr17 1.13 2.68 14.79; F49 -0.55 1.62 14.69; F61 -0.12 4.34 14.40; F70 2.50 1.18 14.43; F73 2.73 3.99 14.36; F77 0.90 2.74 12.73; F112 1.16 3.60 16.54; B136 2.00 2.36 17.83; Cl137 1.38 2.95 19.34; Cl138 3.69 2.59 17.38; Cl139 1.18 0.92 17.07", "saddle 2": "Zr17 1.12 2.70 14.82; F49 -0.56 1.64 14.70; F61 -0.13 4.32 14.38; F70 2.44 1.17 14.35; F73 2.74 3.97 14.44; F77 0.90 2.69 12.75; F112 1.09 4.33 16.51; B136 1.19 3.96 17.85; Cl137 -0.33 3.88 18.71; Cl138 2.70 4.27 18.64; Cl139 1.47 1.68 17.02", "the path's end": "Zr17 1.15 2.69 14.74; F49 -0.49 1.56 14.66; F61 -0.07 4.35 14.42; F70 2.47 1.13 14.50; F73 2.74 4.00 14.38; F77 0.92 2.77 12.65; F112 1.06 7.72 15.48; B136 0.88 7.39 16.75; Cl137 -0.41 6.29 17.13; Cl138 1.89 8.11 17.96; Cl139 1.28 2.92 17.06"}, "run_times": ["search for a molecule's low forms with the learned potential OrbMol-v2, 2 runs (4 atoms): 10 to 11 s each on 8 vCPUs (AMD EPYC).", "search for the step's paths with the learned potential PET-MAD and D3(BJ) (139 atoms): 6,008 s on 16 vCPUs (AMD EPYC).", "r²SCAN+rVV10 relaxation, with the learned potential PET-MAD choosing the steps, 12 runs (135 to 139 atoms): 48 to 171 s each on 16 vCPUs (AMD EPYC, Intel Xeon).", "r²SCAN+rVV10 single point, with a search for lower electronic states, 18 runs (135 to 139 atoms): 111 to 342 s each on 16 vCPUs (AMD EPYC, Intel Xeon).", "r²SCAN+rVV10 relaxation of a molecule in the DFT code, with the learned potential PET-MAD choosing the steps, 3 runs (4 atoms): 17 to 35 s each on 8 vCPUs (AMD EPYC, Intel Xeon).", "r²SCAN+rVV10 single point of a molecule in the DFT code, with a search for lower electronic states, 5 runs (4 atoms): 17 to 38 s each on 8 vCPUs (AMD EPYC).", "r²SCAN+rVV10 search for saddles and their ends in the DFT code, with the learned potential PET-MAD choosing the steps (139 atoms): 3,247 s on 16 vCPUs (Intel Xeon).", "rev-vdW-DF2 single point of a molecule in the DFT code, with a search for lower electronic states, 4 runs (4 atoms): 12 to 36 s each on 8 vCPUs (AMD EPYC).", "RPBE single point of a molecule in the DFT code, with a search for lower electronic states, 4 runs (4 atoms): 7 to 18 s each on 8 vCPUs (AMD EPYC).", "HSE06-D3(BJ) single point of a molecule in the DFT code, with a search for lower electronic states, 4 runs (4 atoms): 13 to 36 s each on 8 vCPUs (AMD EPYC).", "ωB97M-V single point of a molecule in the DFT code, with a search for lower electronic states, 4 runs (4 atoms): 33 to 93 s each on 8 vCPUs (AMD EPYC).", "rev-vdW-DF2 single point, with a search for lower electronic states, 3 runs (135 atoms): 48 to 82 s each on 16 vCPUs (AMD EPYC, Intel Xeon).", "RPBE single point, with a search for lower electronic states, 3 runs (135 atoms): 36 to 67 s each on 16 vCPUs (AMD EPYC).", "HSE06-D3(BJ) single point, with a search for lower electronic states, 2 runs (135 atoms): 727 to 883 s each on 16 vCPUs (Intel Xeon).", "ωB97M-V single point, with a search for lower electronic states, 2 runs (135 atoms): 2,100 to 4,753 s each on 16 vCPUs (AMD EPYC, Intel Xeon).", "rev-vdW-DF2 single points on 5 structures in the DFT code, with a search for lower electronic states (139 atoms): 1,225 s on 16 vCPUs (Intel Xeon).", "RPBE single points on 5 structures in the DFT code, with a search for lower electronic states (139 atoms): 239 s on 16 vCPUs (AMD EPYC).", "HSE06-D3(BJ) single points on 5 structures in the DFT code, with a search for lower electronic states (139 atoms): 3,624 s on 16 vCPUs (Intel Xeon).", "ωB97M-V single points on 5 structures in the DFT code, with a search for lower electronic states (139 atoms): 8,803 s on 16 vCPUs (AMD EPYC 9R45).", "r²SCAN+rVV10 force constants by finite differences in the DFT code, 6 runs (135 to 139 atoms): 758 to 2,661 s each on 16 vCPUs (AMD EPYC, Intel Xeon).", "r²SCAN+rVV10 force constants by finite differences in the DFT code, 2 runs (4 atoms): 57 to 60 s each on 8 vCPUs (AMD EPYC).", "search for bound states with the learned potential PET-MAD and D3(BJ) (139 atoms): 405 s on 16 vCPUs (Intel Xeon).", "HSE06-D3(BJ) single point, with a search for lower electronic states (135 atoms): 21 s on one H200.", "ωB97M-V single point, with a search for lower electronic states (135 atoms): 58 s on one H100.", "search for low forms with the learned potential PET-MAD and D3(BJ) (135 atoms): 1,232 s on 16 vCPUs (Intel Xeon).", "r²SCAN+rVV10 relaxation of a molecule in the DFT code, with the learned potential OrbMol-v2 choosing the steps, 2 runs (4 atoms): 14 to 22 s each on 16 vCPUs (AMD EPYC)."]}